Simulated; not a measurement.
{"formula": "MnPdTeO6", "space_group": "P-31c", "property": "orbital make-up of the electronic states", "method": {"name": "r²SCAN+U (U = 1.7 eV on Mn), with Löwdin's projections of the states", "program": "our DFT code", "known_error": "In our tests on eleven compounds of Cr to Ni, VASP's U, which acts on other orbitals than our DFT code's, gave the d states 1 to 9 points more of the valence edge, in one made the lowest empty state another band's, and moved the d states' centre up by up to 0.4 eV and the anion's p down by up to 0.6 in the five where those were compared, while another choice of orbitals often changes a share by 10 to 60% of itself."}, "notes": ["Our DFT code projects the states on free atoms' orbitals, made orthogonal by Löwdin's method, and our own script averages over energy, so counts and shares are approximate.", "A shell's centre is the mean energy of the middle 80% of its filled states, over all its element's atoms, and its marks are the means around their 10% and 90% points. Its count includes its share of the bonds, so a formally empty shell has one too.", "What a shell has below the lowest energy that is counted, as in the 2s bands of N, O and F, is left out, so its count can be short.", "Energies are from the valence-band top, and states are counted down to −12 eV, or −17 for Te 5s. A shell may have gaps between its marks, so its centre is a mean and needn't be a level. Weight in a distant band can pull a mark far out, and the centre too.", "The U lowers the filled states of the shell that it acts on and raises the empty ones, so these figures depend on its size.", "The shares of the highest filled and the lowest empty state are means over any states that are degenerate with them. Those within 0.3 eV can differ, since a flatter band nearby can outweigh that state.", "The rest of the states lies in shells that aren't named, such as most elements' outer s, or in no orbital, as between the atoms. Most metals' empty p shells aren't projected on, so their neighbours' counts and shares take in part of that weight.", "These states are calculated without spin–orbit coupling, which would split Te 5p.", "The remaining notes are on the crystal's structure and ground state.", "In our tests on oxides of divalent Mn or Ni, the gap in r²SCAN with a U was mostly too narrow, by up to 1.8 eV.", "r²SCAN+U can choose the wrong magnetic order, or give one to a crystal that really has none."], "caution": "The crystal's structure or ground state is in some doubt; see the notes after the results.", "values": {"filled_shells": {"Mn 3d": {"electrons_per_atom": 5.1, "centre_eV": -2.21, "lower_mark_eV": -4.5, "upper_mark_eV": -0.3}, "Pd 4d": {"electrons_per_atom": 7.9, "centre_eV": -4.13, "lower_mark_eV": -6.9, "upper_mark_eV": -1.1}, "Te 5s": {"electrons_per_atom": 0.7, "centre_eV": -10.18, "lower_mark_eV": -10.5, "upper_mark_eV": -6.2}, "Te 5p": {"electrons_per_atom": 1.2, "centre_eV": -6.26, "lower_mark_eV": -7.2, "upper_mark_eV": -3.0}, "O 2p": {"electrons_per_atom": 5.0, "centre_eV": -3.57, "lower_mark_eV": -6.7, "upper_mark_eV": -1.1}}, "shares_within_0.3_eV_of_the_valence_band_top_percent": {"Mn 3d": 45, "O 2p": 41, "Pd 4d": 8, "Te 5p": 1, "the rest": 5}, "shares_within_0.3_eV_of_the_conduction_band_bottom_percent": {"O 2p": 45, "Pd 4d": 42, "Te 5p": 2, "Mn 3d": 2, "the rest": 8}, "shares_of_the_highest_filled_state_percent": {"Mn 3d": 46, "O 2p": 43, "Pd 4d": 6, "Te 5p": 1, "the rest": 4}, "shares_of_the_lowest_empty_state_percent": {"Pd 4d": 43, "O 2p": 42, "Te 5p": 3, "Mn 3d": 1, "Te 5s": 1, "the rest": 10}}, "structure": {"cell": {"a": 5.121, "c": 9.242}, "sites": [["Mn", "2b", 0, 0, 0], ["Pd", "2c", "1/3", "2/3", 0.25], ["Te", "2d", "2/3", "1/3", 0.25], ["O", "12i", 0.0089, 0.3587, 0.6347]], "relaxed_in": "r²SCAN+U (U = 1.7 eV on Mn)", "starting_structure": "a calculated one from the Alexandria database"}, "ground_state": {"method": "r²SCAN+U", "program": "our DFT code", "energy_above_hull_meV_per_atom": 0, "magnetic_order": "antiferromagnetic"}, "notes_on_the_results": {"notes": ["The remaining notes are on the crystal's structure and ground state.", "A non-collinear magnetic order, of which none was calculated, is likely to be lower."]}, "run_times": {"this_property": ["Our DFT code, r²SCAN+U single point with density of states (72 atoms, 3×3×3 k-mesh, 294-point k-mesh for the density of states, spin-polarised): 13 min on 16 vCPUs (AMD EPYC)."]}}